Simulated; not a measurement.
{"fragment": "CH3O", "formula": "CH3O", "face": "tetragonal MoSi₂(112)", "about": "Part of a network of reactions for the thermal atomic layer deposition of MoSi2 on itself. The slab was cut from the crystal at rev-vdW-DF2's lattice (a = 3.215, c = 7.867 Å), and is 8.3 Å thick, with its lowest 57% of atoms held and Si outermost. In rev-vdW-DF2 it had the lowest surface energy of 19 endings of 9 low-index faces that aren't polar, each in its smallest cell, at chemical potentials midway between those of the film's equilibria with its two neighbouring solids. In rev-vdW-DF2's tests of this slab with Cl, CO and an adatom, a finer k-mesh than the energies' moved an energy of adsorption by up to 0.02 eV (1.8%), a wider cell (where the site was the same) by 0.03 eV (2.3%), and more held layers by 0.09 eV (7.4%), where the percentages are of those energies' mean size. Its outer atoms shift off their symmetric places, in patterns that lie within 0.02 eV a cell of one another. The film is taken to be this form of the crystal, though it may grow in another, or be amorphous.", "method": "Plane-wave PAW DFT. rev-vdW-DF2 made the structures and vibrations, from starts that learned potentials proposed, and r²SCAN+rVV10, optB88-vdW and RPBE are single points on those structures. optB88-vdW is close kin to rev-vdW-DF2, so their agreement shows little, and RPBE has no dispersion, so it binds large fragments too weakly. A star marks what is adsorbed. Each fragment is alone in its cell on a clean face, where a film that grows is crowded and rough. Energies are electronic, with no zero-point energy unless they say so. The slab is Mo24Si60, with its lowest 48 atoms held, in a cell of 1.24 nm² by 25 Å, with a dipole correction. Its k-mesh is 2×2 shifted for structures and 3×3 for energies, which are extrapolated from a Gaussian smearing of 0.2 eV. Each energy had a search for lower electronic states. rev-vdW-DF2's also tested for a magnet, and the other methods have spin only where it found one. Free molecules and solids were relaxed in rev-vdW-DF2 too, in cells and meshes of their own, and each method has one cutoff for them and the slab. Atoms count as bonded within 1.22 times the sum of their covalent radii plus 0.1 Å, and hollows of different stacking aren't told apart. Wavenumbers are with the slab held still, so by the reduced mass the stretch of a bond to one of its atoms is too low, by up to about half where that atom is much the lighter.", "search": "The learned potential PET-MAD relaxed 40 starts, which were made by docking it at random sites. It then tried 16 changes to the lowest. Another learned potential relaxed 96 more starts. DFT relaxed 5 of the proposed structures.", "known_errors": ["Against 9 binding energies of H, O and small molecules on Ru, Rh and Ir, derived from measurements, the mean absolute error was 0.33 eV (29% of the mean size) in rev-vdW-DF2, 0.49 (43%) in r²SCAN+rVV10, 0.33 (29%) in optB88-vdW and 0.29 (25%) in RPBE. In rev-vdW-DF2, all of them were too strong. RPBE's error is mostly that of NH₃ and two alkanes, which it binds too weakly or not at all. In rev-vdW-DF2, 7 differences between them of over 0.2 eV (0.61 on average) were 25% off, and 100% had the right sign. So rev-vdW-DF2 missed our pass mark (0.2 eV and 25%, with differences under 50% off and 85% right in sign). Trends between faces are barely tested. No measured case had a halogen, a precursor or a large ligand, or was on Mo or a compound.", "A random 75 early fragments were searched again, about three times as hard and from another seed. In rev-vdW-DF2 that found a state over 0.1 eV lower (3% of a mean formation energy) in 6 of them, by at most 0.8 eV. The larger ones among them had had about 50 to 65 starts on PET-MAD, where later ones have 112."], "first_starts_that_became_something_else_on_PET-MAD": {"HCHO* + H*": 4}, "formation_energy_eV": {"reaction": "CH4(g) + H2O(g) → CH3O* + 1.5 H2(g)", "rev-vdW-DF2": -0.33, "r²SCAN+rVV10": -0.34, "optB88-vdW": -0.44, "RPBE": 0.21, "range": "0.65 eV, 197% of their mean size (0.11 eV without RPBE)", "signs": "differ, but only by RPBE's"}, "in_rev-vdW-DF2": {"bonded": "O to 1 Si", "bonds_to_the_slab_Å": {"O5–Si(s)": [1.66]}, "own_bonds_Å": {"C1–H2": 1.1, "C1–H3": 1.1, "C1–H4": 1.1, "C1–O5": 1.43}, "bader_charge_e": -0.81, "bader_charges_e": {"C1": 0.49, "H2": 0.03, "H3": 0.01, "H4": 0.01, "O5": -1.34}, "work_function_eV": {"clean": 4.58, "with_it": 4.44}, "largest_move_of_a_slab_atom_Å": 0.15, "poses_and_their_eV_above_it_on_the_structures_mesh": [["O to 1 Si", 0.0], ["O to 1 Si", 0.04]], "structure_Å": "C1 0.00 0.00 2.65; H2 0.21 0.29 3.69; H3 0.30 -1.05 2.50; H4 -1.08 0.09 2.45; O5 0.75 0.87 1.80; Si(s) 0.78 0.80 0.14"}, "run_times": ["a search for a fragment's poses with the learned potential PET-MAD (89 atoms): 263 s on 16 vCPUs (AMD EPYC).", "relaxations with a learned potential, and not DFT (89 atoms): 9 s on one shared H100.", "rev-vdW-DF2 relaxation of a slab, 6 runs (84 to 89 atoms): 23 to 214 s each on 16 vCPUs (AMD EPYC).", "rev-vdW-DF2 single point on a slab, with a search for lower electronic states, 3 runs (84 to 89 atoms): 16 to 301 s each on 16 vCPUs (AMD EPYC).", "r²SCAN+rVV10 single point on a slab, with a search for lower electronic states, 2 runs (84 to 89 atoms): 92 to 176 s each on 16 vCPUs (AMD EPYC).", "optB88-vdW single point on a slab, with a search for lower electronic states, 2 runs (84 to 89 atoms): 29 to 54 s each on 16 vCPUs (AMD EPYC).", "RPBE single point on a slab, with a search for lower electronic states, 2 runs (84 to 89 atoms): 41 to 47 s each on 16 vCPUs (AMD EPYC).", "rev-vdW-DF2 force constants of an adsorbate by finite differences in the DFT code (89 atoms): 498 s on 16 vCPUs (AMD EPYC)."]}